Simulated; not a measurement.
{"formula": "Dy3Pt2Ga9", "space_group": "Immm", "property": "Bader charges", "method": {"name": "r²SCAN, with Bader's analysis of the density", "program": "our DFT code", "known_error": "In our tests on ten compounds of lanthanides with 4f in the core, our DFT code's charge on the lanthanide was 0.03 to 0.08 e higher than VASP's, and no other element's differed by more."}, "notes": ["Sites are numbered by element in the order of the structure's list, and are given only where an element's atoms differ by 0.05 e or more.", "A Bader charge is not an oxidation state: in a salt it's usually smaller, and in an alloy it also counts how the atoms share the space.", "Our own script averages the atoms' charges, and gives any maximum of the density on a bond between two like atoms of a non-metal or metalloid to those atoms.", "Electrons between the atoms, as in an electride, count as an atom's unless the density has a maximum there.", "The values leave out spin–orbit coupling.", "The remaining notes are on the crystal's structure and ground state.", "Dy is calculated as trivalent, with its 4f electrons held in the core, so their moment and levels are left out. Its PAW file is pslibrary's, regenerated with an added f projector that was set by agreement with VASP.", "The ground state's values with spin–orbit coupling are our DFT code's without it, plus the changes that VASP finds in r²SCAN, since our DFT code can't add it with our PAW files that hold 4f electrons in the core."], "values": {"mean_charges_e": {"Dy": 1.55, "Pt": -1.44, "Ga": -0.19}, "charges_of_unlike_sites_e": {"Ga1": -0.27, "Ga2": -0.02, "Ga3": -0.35}, "mean_basin_volumes_Å3": {"Dy": 16.9, "Pt": 23.1, "Ga": 17.5}}, "structure": {"cell": {"a": 4.176, "b": 9.956, "c": 12.224}, "sites": [["Dy", "2a", 0, 0, 0], ["Dy", "4i", 0, 0, 0.3233], ["Pt", "4h", 0, 0.2273, 0.5], ["Ga", "2d", 0.5, 0, 0.5], ["Ga", "8l", 0, 0.2795, 0.1297], ["Ga", "8l", 0, 0.3751, 0.3315]], "relaxed_in": "r²SCAN", "starting_structure": "a calculated one from the Materials Project"}, "ground_state": {"method": "r²SCAN", "program": "our DFT code", "energy_above_hull_meV_per_atom": 13, "magnetic_order_without_4f_moments": "none"}, "run_times": {"this_property": ["Our DFT code, r²SCAN single point with Bader charges (14 atoms, 375 k-points): 19 s on 16 vCPUs (AMD EPYC)."]}}